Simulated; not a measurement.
{"material": "amorphous SiO₂/largely crystalline HfO₂ with an oxide layer of 75% Ba and 25% B", "family": "dipole layers between amorphous silica and largely crystalline hafnia", "design": {"dopant": "B", "codopant": "Ba", "share": 75}, "added_cations_1e14_per_cm2": {"B": 1.81, "Ba": 5.44}, "method": "Learned potentials made this structure. NEP89 quenched the two films, and PET-MAD relaxed them, and then, with every mass set to 25 u, melted the middle of the stack at 5000 K, held it at 3200 K for 4.5 ps, cooled it to 1400 K in 9 ps and then to 100 K, and relaxed it. r²SCAN at 500 eV (PAW, Γ point, dipole correction) then relaxed it for up to 12 steps, towards 0.12 eV/Å. Atoms tagged 0 stayed where the potentials put them, and those tagged 2 moved as one body. The undoped stacks' and crystalline oxides' values were calculated beforehand in the DFT code, with the same PAW files. A threshold shift is the vacuum step of a blank, which is the same stack with a layer of HfO₂, less this stack's.", "check_against_measurements": "This method missed its check: for six elements, differences between mean shifts were 0.32 V off, where 0.25 was allowed and predicting no change gives 0.44. That supports a large change's direction, and not its size. The other quantities are unchecked. No measured shift was compared for B. No measured shift was compared for Ba.", "limits": "There is no silicon channel, gate metal or fixed charge, and the layer was put at the interface by hand. The potentials have no explicit long-range electrostatics. PET-MAD's energies favour large dipoles more than r²SCAN's do, so it probably exaggerates differences between layers. The slab's free faces can set its gap. The melt's height is fixed by an assumed volume for each oxide, which the added thickness mostly repeats.", "note": "This is one small glass. Its step scatters from glass to glass by 0.6 to 1.2 V, depending on the layer, so only the mean of many is a prediction. A state's shares are as the DFT code divides it among the atoms, and another division would give other shares.", "zero_of_the_shifts": "The blank only adds HfO₂ to HfO₂, which should shift nothing, yet its vacuum step lies 0.26 ± 0.05 V from that of the stack with no layer, for an unknown cause. So the zero of these shifts is unsure by about that much, and those from the blank were mostly more negative than the measured ones.", "threshold_shift_of_all_cells_V": {"mean": -1.201, "standard_error": 0.093, "cells": 127, "mean_from_the_stack_with_no_layer": -0.94}, "r2SCAN": {"vacuum_step_hafnia_less_silica_eV": -1.792, "slab_gap_eV": 3.811, "highest_filled_state_shares": {"O": 0.94, "Si": 0.05, "Hf": 0.0, "Ba": 0.01, "B": 0.0}, "lowest_empty_state_shares": {"O": 0.4, "Si": 0.0, "Hf": 0.6, "Ba": 0.0, "B": 0.0}, "threshold_shift_V": 0.765, "largest_force_left_eV_per_angstrom": 0.705, "dopants": {"B": {"effective_coordination_number": 2.85, "oxygen_bond_angstrom": 1.375, "share_of_its_oxygens_on_Si": 0.0, "share_of_its_oxygens_on_Hf": 0.83}, "Ba": {"effective_coordination_number": 4.94, "oxygen_bond_angstrom": 2.699, "share_of_its_oxygens_on_Si": 0.67, "share_of_its_oxygens_on_Hf": 0.37}}, "Si_O_Si_bridges": 43, "oxygens_on_one_Si": 10, "O_O_bonds": 0}, "structure_from_the_learned_potentials": {"cell_angstrom": [10.5, 10.5, 29.0], "elements": "O Si O Si O O O O O O Si O Si O O O O Si O Si O O O Si O O Si O O O O Si Si Si O O Si O Si O O O O O O O Si Si Si O Si O Si Si O Si O O O O Si O Si Si O O O O O O Si O O Hf O O O O O O O Hf O O Hf O O Hf Hf Hf Hf O O O O O Hf O O O O O Hf O Hf Hf Hf O Hf O Hf Hf O O O Hf O Hf Hf O O O O Hf O O O O O O Hf O O Hf O O Hf O O Hf Hf O O O O Ba Ba Ba O O B O O O Ba B O O Ba Ba O", "tags": "10001100010110110101101110011001111100011100111000100111100001000000010011211212221112221112221121211221212112211211211221221222211222112112221111111111111111111", "positions_angstrom": [[1.412, 1.702, 10.482], [8.499, 0.38, 6.24], [6.005, 5.307, 7.832], [9.253, 5.872, 6.775], [8.492, 2.014, 11.271], [6.849, 3.826, 9.819], [2.183, 1.842, 8.02], [8.112, 10.235, 7.683], [0.698, 2.908, 6.1], [6.356, 9.034, 9.316], [9.8, 2.844, 6.947], [10.007, 5.663, 10.328], [1.0, 2.251, 9.084], [5.594, 0.103, 7.213], [4.012, 3.501, 12.152], [10.421, 1.328, 13.008], [1.512, 9.627, 7.689], [7.145, 8.606, 10.724], [10.091, 1.973, 8.284], [9.537, 7.016, 9.589], [4.297, 4.215, 9.604], [7.318, 10.379, 5.228], [6.614, 1.061, 9.519], [3.695, 4.663, 11.094], [6.112, 0.974, 12.125], [7.854, 5.862, 5.942], [1.434, 7.113, 5.925], [2.795, 5.478, 18.917], [2.734, 8.498, 9.688], [1.994, 0.681, 5.66], [9.397, 4.352, 7.313], [1.516, 8.431, 10.813], [0.638, 10.357, 12.927], [9.502, 2.554, 12.43], [2.104, 5.011, 11.042], [8.006, 9.96, 11.095], [5.011, 2.874, 6.025], [5.503, 6.865, 5.724], [4.252, 7.87, 5.732], [8.181, 7.387, 10.369], [2.436, 8.619, 15.408], [1.264, 9.864, 11.486], [9.069, 6.907, 8.038], [4.816, 9.271, 5.016], [0.219, 8.056, 9.926], [6.374, 8.056, 11.992], [3.464, 7.142, 12.708], [2.5, 8.381, 8.081], [2.096, 2.129, 6.416], [8.59, 2.023, 6.217], [3.174, 9.654, 14.403], [5.71, 4.23, 5.444], [5.738, 3.947, 8.708], [0.648, 4.526, 10.577], [10.45, 3.694, 11.77], [7.288, 0.951, 11.049], [0.914, 3.884, 9.136], [1.685, 7.072, 7.545], [0.053, 6.23, 5.807], [9.991, 10.393, 5.934], [1.025, 9.971, 6.159], [4.283, 6.154, 11.647], [6.66, 10.376, 8.395], [6.28, 5.552, 6.231], [3.852, 8.416, 7.199], [5.303, 1.534, 5.143], [3.381, 3.003, 5.991], [5.571, 2.79, 7.569], [1.128, 8.597, 5.331], [8.693, 3.22, 13.638], [5.718, 0.02, 5.59], [2.946, 6.941, 5.24], [1.217, 0.128, 20.243], [6.693, 6.592, 19.856], [6.382, 9.21, 22.164], [4.784, 5.438, 20.347], [8.225, 5.219, 20.364], [6.379, 3.963, 22.165], [1.638, 6.192, 16.344], [8.132, 3.637, 23.976], [8.132, 8.888, 23.977], [4.63, 5.077, 22.459], [4.301, 0.146, 14.956], [6.198, 0.187, 18.147], [9.548, 3.979, 19.396], [9.88, 9.211, 22.16], [1.138, 1.194, 23.923], [8.13, 10.326, 22.45], [3.486, 6.854, 16.063], [3.082, 1.442, 19.786], [1.445, 9.333, 18.621], [9.884, 1.236, 21.969], [4.632, 1.194, 23.923], [2.878, 3.964, 22.166], [1.164, 3.284, 15.991], [10.355, 8.24, 17.827], [4.632, 10.325, 22.451], [4.59, 0.069, 20.269], [1.129, 3.635, 23.984], [8.831, 9.4, 16.308], [5.04, 8.141, 16.532], [6.381, 6.487, 21.974], [2.88, 7.741, 23.555], [6.437, 5.286, 18.261], [2.88, 2.488, 23.551], [1.631, 4.528, 17.411], [9.881, 2.49, 23.551], [1.313, 7.914, 20.086], [9.721, 0.961, 19.88], [1.126, 8.888, 23.978], [1.131, 5.075, 22.458], [10.122, 6.825, 19.752], [8.356, 3.909, 17.623], [2.883, 1.241, 21.963], [0.318, 2.507, 19.132], [3.276, 6.984, 19.948], [4.626, 3.635, 23.979], [4.49, 4.172, 18.679], [4.756, 9.36, 18.069], [9.884, 3.96, 22.164], [8.124, 1.198, 23.921], [0.612, 5.112, 20.422], [1.137, 6.447, 23.927], [1.129, 10.327, 22.45], [3.872, 4.86, 16.727], [2.885, 6.491, 21.971], [2.879, 9.215, 22.169], [9.88, 6.486, 21.974], [8.132, 6.446, 23.929], [3.489, 6.337, 14.115], [6.421, 1.345, 19.735], [6.379, 1.237, 21.965], [4.632, 8.884, 23.977], [6.382, 7.738, 23.555], [2.881, 2.946, 18.397], [8.252, 2.401, 19.818], [9.881, 7.743, 23.553], [2.956, 8.059, 18.167], [8.297, 7.659, 19.594], [6.379, 2.489, 23.549], [8.133, 5.076, 22.456], [4.631, 6.444, 23.933], [5.132, 7.907, 19.508], [4.742, 2.604, 20.068], [1.987, 7.427, 12.01], [6.522, 9.632, 14.003], [3.327, 2.73, 14.626], [7.218, 5.074, 11.786], [10.207, 9.268, 13.58], [2.049, 0.184, 13.758], [7.054, 4.047, 17.929], [6.172, 2.997, 18.031], [10.108, 0.006, 18.062], [8.027, 10.484, 20.353], [10.325, 7.416, 15.17], [9.588, 9.364, 17.369], [3.002, 0.118, 18.192], [10.347, 5.455, 18.171], [3.819, 1.146, 10.675], [9.49, 2.08, 15.817], [3.881, 8.705, 13.164]]}, "structure_after_r2SCAN": {"cell_angstrom": [10.5, 10.5, 29.0], "elements": "O Si O Si O O O O O O Si O Si O O O O Si O Si O O O Si O O Si O O O O Si Si Si O O Si O Si O O O O O O O Si Si Si O Si O Si Si O Si O O O O Si O Si Si O O O O O O Si O O Hf O O O O O O O Hf O O Hf O O Hf Hf Hf Hf O O O O O Hf O O O O O Hf O Hf Hf Hf O Hf O Hf Hf O O O Hf O Hf Hf O O O O Hf O O O O O O Hf O O Hf O O Hf O O Hf Hf O O O O Ba Ba Ba O O B O O O Ba B O O Ba Ba O", "tags": "10001100010110110101101110011001111100011100111000100111100001000000010011211212221112221112221121211221212112211211211221221222211222112112221111111111111111111", "positions_angstrom": [[1.455, 1.822, 10.479], [8.499, 0.38, 6.24], [6.005, 5.307, 7.832], [9.253, 5.872, 6.775], [8.542, 1.825, 11.164], [6.771, 3.766, 9.871], [2.183, 1.842, 8.02], [8.112, 10.235, 7.683], [0.698, 2.908, 6.1], [6.356, 8.998, 9.281], [9.8, 2.844, 6.947], [10.288, 5.903, 10.23], [1.006, 2.295, 9.065], [5.594, 0.103, 7.213], [4.339, 3.761, 11.997], [10.584, 1.614, 12.876], [1.512, 9.627, 7.689], [7.066, 8.493, 10.702], [10.091, 1.973, 8.284], [9.559, 7.135, 9.55], [4.215, 4.199, 9.434], [7.318, 10.379, 5.228], [6.59, 1.016, 9.542], [3.719, 4.762, 10.907], [6.063, 1.036, 12.136], [7.854, 5.862, 5.942], [1.434, 7.113, 5.925], [2.885, 5.65, 17.814], [2.7, 8.564, 9.679], [1.994, 0.681, 5.66], [9.397, 4.352, 7.313], [1.427, 8.571, 10.732], [0.696, 10.6, 12.872], [9.443, 2.62, 12.249], [2.113, 4.843, 11.13], [7.842, 9.855, 11.207], [5.011, 2.874, 6.025], [5.503, 6.865, 5.724], [4.252, 7.87, 5.732], [8.206, 7.367, 10.378], [2.268, 8.45, 14.927], [1.174, 9.973, 11.445], [9.069, 6.907, 8.038], [4.816, 9.271, 5.016], [0.107, 8.332, 9.831], [6.33, 7.839, 11.947], [3.447, 7.236, 12.372], [2.5, 8.381, 8.081], [2.096, 2.129, 6.416], [8.59, 2.023, 6.217], [3.128, 9.559, 14.152], [5.71, 4.23, 5.444], [5.738, 3.947, 8.708], [0.669, 4.589, 10.477], [10.208, 3.843, 11.534], [7.239, 0.886, 11.08], [0.946, 3.933, 9.045], [1.685, 7.072, 7.545], [0.053, 6.23, 5.807], [9.991, 10.393, 5.934], [1.025, 9.971, 6.159], [4.156, 6.354, 11.161], [6.66, 10.376, 8.395], [6.28, 5.552, 6.231], [3.852, 8.416, 7.199], [5.303, 1.534, 5.143], [3.381, 3.003, 5.991], [5.571, 2.79, 7.569], [1.128, 8.597, 5.331], [8.513, 3.221, 13.399], [5.718, 0.02, 5.59], [2.946, 6.941, 5.24], [1.056, 0.101, 19.473], [6.552, 6.622, 19.052], [6.263, 9.16, 21.368], [4.61, 5.397, 19.574], [8.1, 5.217, 19.595], [6.261, 3.913, 21.369], [1.537, 5.901, 15.579], [8.014, 3.587, 23.18], [8.013, 8.839, 23.181], [4.511, 5.028, 21.663], [4.246, -0.19, 15.034], [6.122, 0.126, 17.355], [9.339, 3.917, 18.681], [9.762, 9.161, 21.365], [1.02, 1.145, 23.128], [8.012, 10.276, 21.655], [3.411, 6.604, 15.672], [2.956, 1.399, 19.055], [1.298, 9.3, 17.848], [9.765, 1.187, 21.174], [4.514, 1.145, 23.127], [2.76, 3.914, 21.37], [1.053, 3.147, 15.496], [10.271, 8.071, 17.111], [4.514, 10.275, 21.656], [4.47, 0.031, 19.474], [1.01, 3.585, 23.188], [8.394, 8.952, 15.831], [5.01, 7.911, 15.927], [6.262, 6.438, 21.178], [2.762, 7.691, 22.76], [6.35, 5.222, 17.537], [2.762, 2.438, 22.755], [1.347, 4.413, 16.884], [9.763, 2.441, 22.756], [1.197, 7.866, 19.313], [9.572, 0.886, 19.09], [1.008, 8.838, 23.182], [1.012, 5.026, 21.662], [9.986, 6.788, 18.97], [8.229, 3.809, 16.912], [2.765, 1.191, 21.168], [0.068, 2.44, 18.23], [3.196, 6.993, 19.162], [4.508, 3.585, 23.184], [4.408, 4.114, 17.924], [4.577, 9.432, 17.117], [9.766, 3.91, 21.369], [8.005, 1.148, 23.125], [0.586, 5.026, 19.571], [1.018, 6.398, 23.132], [1.011, 10.277, 21.654], [4.046, 4.625, 15.947], [2.767, 6.441, 21.175], [2.761, 9.166, 21.373], [9.762, 6.437, 21.178], [8.014, 6.397, 23.133], [3.624, 6.334, 13.68], [6.283, 1.27, 18.953], [6.261, 1.188, 21.169], [4.514, 8.835, 23.181], [6.263, 7.689, 22.76], [2.668, 3.043, 17.875], [8.093, 2.342, 19.12], [9.763, 7.693, 22.757], [2.863, 8.123, 17.443], [8.182, 7.657, 18.862], [6.26, 2.44, 22.753], [8.014, 5.027, 21.66], [4.513, 6.394, 23.137], [4.994, 7.893, 18.776], [4.648, 2.534, 19.291], [1.844, 7.485, 11.889], [6.537, 9.41, 13.968], [3.289, 2.798, 14.213], [6.874, 4.932, 11.974], [10.247, 9.687, 13.74], [2.196, 0.306, 13.588], [6.931, 3.98, 17.186], [6.052, 2.923, 17.265], [9.851, -0.2, 17.329], [7.904, 10.419, 19.572], [10.373, 7.304, 14.416], [9.326, 9.08, 16.734], [2.773, 0.175, 17.445], [10.08, 5.41, 17.432], [3.908, 1.336, 10.499], [9.422, 1.849, 15.386], [3.845, 8.805, 12.824]]}, "run_times": ["melt and quench of 2 cells with the learned potential PET-MAD, 64 runs (161 atoms): 2,412 to 5,776 s each on 4 vCPUs (AMD EPYC, Intel Xeon).", "r²SCAN relaxation, 127 runs (161 atoms): 145 to 1,361 s each on 16 vCPUs (AMD EPYC, Intel Xeon).", "HSE06 single point, 4 runs (161 atoms): 415 to 1,049 s each on 16 vCPUs (AMD EPYC, Intel Xeon)."]}